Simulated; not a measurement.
{"formula": "SrRuZnP", "space_group": "P4/nmm", "property": "orbital make-up of the electronic states", "method": {"name": "r²SCAN, with Löwdin's projections of the states", "program": "our DFT code", "known_error": "In our tests on 61 crystals, our DFT code and VASP agreed within 0.05 eV on a centre and 1 point on a share nine times in ten, but another choice of orbitals often changes a share by 10 to 60% of itself, and typically moves a centre by 0.1 eV, or by 0.3 for an early metal's d and 0.7 for a metal's p."}, "notes": ["Our DFT code projects the states on free atoms' orbitals, made orthogonal by Löwdin's method, and our own script averages over energy, so counts and shares are approximate.", "A shell's centre is the mean energy of the middle 80% of its filled states, over all its element's atoms, and its marks are the means around their 10% and 90% points. Its count includes its share of the bonds, so a formally empty shell has one too.", "In our tests against measurement (in arXiv:1505.05245 and arXiv:2007.11150), r²SCAN put the d states of Zn and Cd 1.6 to 3.2 eV too high.", "Energies are from the Fermi level, and states are counted down to −12 eV, or −17 for Zn 3d and P 3p. A shell may have gaps between its marks, so its centre is a mean and needn't be a level. Weight in a distant band can pull a mark far out, and the centre too.", "Densities of states are of both spins, and are converged to about 5%, except beside narrow peaks and in dips. Those at the Fermi level are averaged over about 0.1 eV, so beside a steep edge they take in its tail.", "The rest of the states lies in shells that aren't named, such as most elements' outer s, or in no orbital, as between the atoms. Most metals' empty p shells aren't projected on, so their neighbours' counts and shares take in part of that weight.", "The empty d shell of Sr is projected on for the shares, and not for the counts.", "The d shell of Sr is wide enough to take in part of the neighbours' states, so its weight at the Fermi level can be too high."], "structure": {"origin_choice": 2, "cell": {"a": 3.967, "c": 11.235}, "sites": [["Sr", "2c", 0.25, 0.25, 0.2463], ["Ru", "2a", 0.75, 0.25, 0], ["Zn", "2b", 0.75, 0.25, 0.5], ["P", "2c", 0.25, 0.25, 0.8935]], "relaxed_in": "r²SCAN", "starting_structure": "a calculated one from the Alexandria database"}, "values": {"filled_shells": {"Ru 4d": {"electrons_per_atom": 7.6, "centre_eV": -2.91, "lower_mark_eV": -6.0, "upper_mark_eV": -0.8}, "Zn 3d": {"electrons_per_atom": 10.0, "centre_eV": -7.22, "lower_mark_eV": -7.5, "upper_mark_eV": -7.0}, "P 3p": {"electrons_per_atom": 3.8, "centre_eV": -4.33, "lower_mark_eV": -6.0, "upper_mark_eV": -1.4}}, "states_at_the_fermi_level_per_eV_per_atom": 0.44, "mean_states_per_eV_per_atom_in_ranges_from_the_fermi_level": {"−1.5 to 0 eV": 0.64, "−0.3 to 0 eV": 0.47, "0 to 0.3 eV": 0.36, "0 to 1.5 eV": 0.46}, "shares_at_the_fermi_level_percent": {"Ru 4d": 30, "Sr 4d": 30, "P 3p": 10, "the rest": 30}, "states_at_the_fermi_level_per_eV_per_atom_of_its_element": {"Sr 4d": 0.53, "Ru 4d": 0.54, "Zn 3d": 0.005, "P 3p": 0.17}}, "ground_state": {"method": "r²SCAN", "program": "our DFT code", "energy_above_hull_meV_per_atom": 105, "magnetic_order": "none"}, "notes_on_the_results": {"notes": ["Within 1.5 eV of the Fermi level the density of states, per eV and atom and averaged over about 0.1 eV, is highest (1.03) at −1.45 eV. It stays above half of that from −2.08 to −0.88 eV, which reaches beyond those 1.5 eV. Within 1.5 eV of the Fermi level it is lowest (0.28) at +0.45 eV."]}, "run_times": {"this_property": ["Our DFT code, r²SCAN single point with density of states, 2 runs (8 atoms, 324 k-points, 1,734-point k-mesh for the density of states): 10 to 12 s each on 16 vCPUs (AMD EPYC).", "Of these, the runs added for the analysis of the shells (methods run: r²SCAN) used 2.7 vCPU-minutes.", "Of these, the runs added for the analysis of the Fermi level (methods run: r²SCAN) used 3.2 vCPU-minutes.", "A calculation may also rest on runs that weren't added for it."]}}